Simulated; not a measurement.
{"title": "On amorphous HfOF₂, one Hf atom takes 2 hfac in exchange for the surface's halide", "sort": "ligand exchange", "process": "A model of a step in thermal atomic layer etching. Materials and reagents are varied systematically, so this pair needn't be a known or workable etch.", "surface": "amorphous HfOF₂. The reacting atom is one of the top Hf atoms, chosen for its bonds to F. As prepared it has 6 F as neighbours, of which 1 F is terminal. But the starting surface here is a rebuilt form that a search found, 0.24 eV below the prepared one in r²SCAN+rVV10, in which the Hf atom has moved 2.1 Å and has 6 F and 1 O as neighbours.", "notation": "Each energy is that of its equation's right side less the left, so it's negative where energy is released. What isn't in square brackets is a gas. hfac is hexafluoroacetylacetonate.", "series": [{"series": "On fluorides and fluorinated surfaces, a metal atom takes 2 hfac in exchange for the surface's halide", "what_changes": "the surface", "here": "amorphous HfOF₂"}, {"series": "On amorphous HfOF₂, one Hf atom takes 2 of an anionic ligand in exchange for the surface's halide", "what_changes": "the ligand", "here": "hfac"}, {"series": "On amorphous HfOF₂, one Hf atom takes one hfac after another", "what_changes": "their number", "here": 2}], "method": {"slab": "The slab is the lowest of 16 melts that were quenched within about 25 ps by the learned potential PET-MAD with D3(BJ). Both its sides were relaxed in r²SCAN+rVV10 before its lowest atoms were held. For this record DFT relaxed all but the 36 held atoms of the slab's 104 (Hf₂₆O₂₆F₅₂), in a periodic cell of 11.80 by 11.80 Å at 90° (1.39 nm²) that is 32.5 Å high.", "dft": "Plane-wave PAW DFT in our DFT code, with a cutoff of 570 eV (around which the plane waves fade out), the Γ point alone, Gaussian smearing of 0.02 eV and a dipole correction. Each gas is one molecule in a box, at the same cutoff. Structures were converged on r²SCAN+rVV10's own forces, to 0.03 eV/Å unless a doubt says otherwise, by our optimiser, in which a learned potential only chooses the next point. Each energy is then a single point with a search for lower electronic states, magnetic ones included. The values in HSE06-D3(BJ), rev-vdW-DF2, RPBE and ωB97M-V are such single points on r²SCAN+rVV10's structures, and not those methods' own minima or saddles. RPBE has no dispersion term, so can put a state that dispersion binds, as it does a large adsorbed molecule, far too high.", "search": "Each changed surface was searched with the potential PET-MAD-S 1.6, learned from r²SCAN without spin, with D3(BJ) added, in 144 to 624 relaxations from random starts, short hot dynamics, ligands placed anew and hops of anions. Only forms in which every ligand is whole and bonded to the reacting atom, and no other metal atom has moved by over 1.6 Å, were counted. Those counts include a deeper search, from new starts and with more moves of anions, for the surface with 2 hfac on its Hf atom and 2 F fewer and the surface without its Hf atom and 4 F. The vacancy was also searched without the limit on moves, which gained 0.1 eV at most. More starts were then made from these states' forms and their relatives' (with other ligands, or more or fewer, on this slab or a like one), and most were first relaxed and ranked with a second learned potential. Such a start led DFT to the given form of [the starting surface], [the surface with 1 hfac on its Hf atom and 1 F fewer] and [the surface with 2 hfac on its Hf atom and 2 F fewer]. This record's counts and times leave out that ranking, and the starts that weren't kept. Molecules' shapes and spins were searched with the learned potential OrbMol-v2. DFT relaxed the lowest one or few of each, and its own lowest is given. A lower form may exist."}, "known_errors": ["This sort missed our check against the temperatures at which chlorosilanes and TiCl₄ begin to etch fluoride powders, which tests only an order. Over 17 cases, the energy of an atom's whole removal from one flat face in r²SCAN+rVV10 put 28 of 38 like pairs (74%) in the measured order, where the mark was 75% and chance gives 50%. Those cases rest on seven slabs, and no other ligand or sort of surface was tested.", "A search with twice the effort and another seed led DFT to a form of one of the changed surfaces over 0.1 eV lower in 11 of 46 repeated cases (by up to 1.33 eV). Those repeats were made without any deeper search. On halides, slabs with 1.5 to 2.1 times the atoms changed 12 cases' energies by 0.076 eV on average (2.1% of their mean size), and by at most 0.22. VASP, on the same structures and where it found the same total moments, changed 26 cases' energies by 0.035 eV on average (1.3% of their mean size), and by at most 0.18. A finer k-mesh changed 24 cases' energies by 0.007 eV on average (0.2% of their mean size), and by at most 0.08.", "With two or more ligands on the atom, one search alone can miss a far lower form. ", "Molecules and crystals passed our check of the changes between like cases, against measured or tabulated enthalpies, which include the vibrations that these energies lack. r²SCAN+rVV10's mean errors, with their shares of the enthalpies' mean size, were 0.17 eV (5%) for 19 sublimations of halides, 0.10 eV (9%) for 13 gaseous dimers and adducts, 0.31 eV (33%) for 9 gas reactions that each exchange two to four F for Cl (half of it from InF₃ alone) and 0.33 eV (35%) for 4 reactions that form gaseous acetylacetonates. In the first two groups its values mostly lie above the enthalpies. On r²SCAN+rVV10's structures the four shares were 4, 8, 50 and 52% in HSE06-D3(BJ); 11, 10, 39 and 46% in rev-vdW-DF2; 43, 42, 41 and 53% in RPBE; 4, 5, 35 and 24% in ωB97M-V.", "Energies are electronic ones, extrapolated to no smearing, with no zero-point, thermal or entropy terms and no spin–orbit coupling. They hold for this slab and coverage, and the slab's size wasn't varied for this case.", "These are differences between minima. No barrier was calculated, nor any decomposition of the ligands, and each gas is the one written molecule, though some would condense or form larger ones."], "doubts": ["An amorphous surface has many unlike sites, and this is one site of one small model."], "values": [{"quantity": "energy to take up the last ligand from its acid", "definition": "[the surface with 1 hfac on its Hf atom and 1 F fewer] + Hhfac → [the surface with 2 hfac on its Hf atom and 2 F fewer] + HF", "eV": {"r²SCAN+rVV10": -0.46, "HSE06-D3(BJ)": -0.37, "rev-vdW-DF2": -0.26, "ωB97M-V": -0.55}}, {"quantity": "energy for the atom to leave with its ligands", "definition": "[the surface with 2 hfac on its Hf atom and 2 F fewer] → [the surface without its Hf atom and 4 F] + HfF₂(hfac)₂", "eV": {"r²SCAN+rVV10": 3.54, "HSE06-D3(BJ)": 3.02, "rev-vdW-DF2": 2.54, "RPBE": -0.27, "ωB97M-V": 3.65}, "agreement": "The 4 methods with dispersion agree on the sign, and span 1.11 eV, or 31% of r²SCAN+rVV10's value. RPBE, without dispersion, has the opposite sign to r²SCAN+rVV10."}, {"quantity": "energy for the atom to leave as its plain halide", "definition": "[the starting surface] → [the surface without its Hf atom and 4 F] + HfF₄", "eV": {"r²SCAN+rVV10": 3.19, "HSE06-D3(BJ)": 2.64, "rev-vdW-DF2": 2.25, "ωB97M-V": 3.29}}, {"quantity": "energy of the whole removal from this site", "definition": "[the starting surface] + 2 Hhfac → [the surface without its Hf atom and 4 F] + HfF₂(hfac)₂ + 2 HF", "eV": {"r²SCAN+rVV10": 2.66, "HSE06-D3(BJ)": 2.2, "rev-vdW-DF2": 1.96, "ωB97M-V": 2.65}}], "notes": ["With 1 hfac, 1 of the surface's own F has gone to a new site, and that state's energy includes this, on which the methods can differ much.", "With 2 hfac, 1 of the surface's own F has gone to a new site, and that state's energy includes this, on which the methods can differ much."], "states": {"about": "All of these are r²SCAN+rVV10's, unless a key names another method. An atom's number is its place in the cell, and a bonded neighbour is any atom within about 1.3 times the sum of the covalent radii. A slab's gap and edges are those of the whole thin slab at its k-points, surface states and underside included, so they aren't the material's own. Where a molecule has no bound empty level, its LUMO is a state of its box. The dipole is the whole cell's, and is positive where its positive end is on top. Numbers differ from state to state. Positions are those of the reacting atom, its ligands and their bonded neighbours, or of the atoms around a vacancy, with the vacuum along +z.", "each": [{"state": "the starting surface", "formula": "Hf₂₆O₂₆F₅₂", "other_starts_relaxed_by_dft_lie_higher_by_eV": [0.24], "bonded_neighbours_Å": {"Hf59": "F48 1.88, F13 2.02, F25 2.12, F28 2.12, F46 2.13, F42 2.18, O89 2.20"}, "bonds_that_tie_it_to_the_surface_Å": {"Hf59": [2.02, 2.12, 2.12, 2.13, 2.18, 2.2]}, "bader_charges_e": {"Hf59": 2.86}, "gap_eV": {"r²SCAN+rVV10": 4.99, "HSE06-D3(BJ)": 6.2}, "band_edges_from_the_vacuum_eV": {"r²SCAN+rVV10": {"highest_filled": -8.75, "lowest_empty": -3.75}, "HSE06-D3(BJ)": {"highest_filled": -9.54, "lowest_empty": -3.34}}, "dipole_e_Å": -0.16, "positions_Å": "F13 4.50 -0.51 15.27; F25 7.27 -3.07 15.65; F28 6.74 0.88 15.06; F42 4.94 -2.58 16.37; F46 8.11 -1.32 14.35; F48 6.92 -0.79 17.37; Hf59 6.40 -1.14 15.60; O89 5.67 -2.30 13.86"}, {"state": "the surface with 1 hfac on its Hf atom and 1 F fewer", "formula": "Hf₂₆C₅HO₂₈F₅₇", "other_starts_relaxed_by_dft_lie_higher_by_eV": [0.34, 0.43, 0.47, 0.48], "bonded_neighbours_Å": {"Hf58": "F13 2.01, F28 2.05, F46 2.14, F25 2.20, O88 2.09, O116 2.09, O104 2.13"}, "bonds_that_tie_it_to_the_surface_Å": {"Hf58": [2.01, 2.05, 2.09, 2.14, 2.2]}, "ligands'_bonds_to_metal_atoms_Å": ["hfac: O104–Hf58 2.13, O116–Hf58 2.09"], "rise_from_its_starting_place_Å": 0.0, "bader_charges_e": {"Hf58": 2.83, "O104": -1.22, "O116": -1.22, "sum over the ligands": -0.64}, "gap_eV": {"r²SCAN+rVV10": 3.47, "HSE06-D3(BJ)": 4.4}, "dipole_e_Å": 0.34}, {"state": "the surface with 2 hfac on its Hf atom and 2 F fewer", "formula": "Hf₂₆C₁₀H₂O₃₀F₆₂", "other_starts_relaxed_by_dft_lie_higher_by_eV": [0.51, 0.51, 0.6], "bonded_neighbours_Å": {"Hf57": "F13 2.03, F27 2.07, F45 2.13, O115 2.09, O129 2.11, O87 2.16, O117 2.16"}, "bonds_that_tie_it_to_the_surface_Å": {"Hf57": [2.03, 2.07, 2.13, 2.16]}, "ligands'_bonds_to_metal_atoms_Å": ["hfac: O103–Hf51 2.13, O115–Hf57 2.09", "hfac: O117–Hf57 2.16, O129–Hf57 2.11"], "rise_from_its_starting_place_Å": 0.2, "bader_charges_e": {"Hf57": 2.85, "O103": -1.26, "O115": -1.26, "O117": -1.21, "O129": -1.22, "sum over the ligands": -1.38}, "gap_eV": {"r²SCAN+rVV10": 3.26, "HSE06-D3(BJ)": 4.1}, "band_edges_from_the_vacuum_eV": {"r²SCAN+rVV10": {"highest_filled": -7.75, "lowest_empty": -4.49}, "HSE06-D3(BJ)": {"highest_filled": -8.26, "lowest_empty": -4.16}}, "dipole_e_Å": 0.51, "positions_Å": "F13 4.59 -0.77 15.54; F27 6.73 0.84 15.08; F45 8.28 -1.67 14.65; Hf51 3.69 -2.59 14.77; Hf57 6.58 -1.09 15.80; O87 5.85 -2.38 14.23; O103 4.30 -3.25 16.70; C104 4.54 -3.89 17.75; C105 3.33 -4.24 18.65; F106 3.41 -5.49 19.11; F107 2.18 -4.07 18.01; F108 3.35 -3.41 19.70; C109 5.81 -4.22 18.22; C110 6.97 -3.74 17.65; C111 8.33 -4.09 18.27; F112 8.21 -4.96 19.28; F113 8.88 -2.97 18.76; F114 9.15 -4.61 17.36; O115 7.05 -2.94 16.66; H116 5.89 -4.85 19.10; O117 8.26 -0.29 16.92; C118 8.41 0.12 18.10; C119 9.81 0.67 18.42; F120 10.70 -0.32 18.42; F121 10.16 1.58 17.52; F122 9.84 1.25 19.63; C123 7.45 0.11 19.11; C124 6.20 -0.39 18.85; C125 5.19 -0.51 20.01; F126 5.36 0.47 20.90; F127 3.94 -0.49 19.57; F128 5.41 -1.68 20.64; O129 5.77 -0.82 17.73; H130 7.70 0.48 20.09"}, {"state": "Hhfac", "formula": "C₅H₂O₂F₆", "bonded_neighbours_Å": {"H1": "O14 1.01"}, "bader_charges_e": {"H1": 0.65, "O14": -1.16}}, {"state": "HF", "formula": "HF", "bonded_neighbours_Å": {"H1": "F2 0.92"}, "bader_charges_e": {"H1": 0.72, "F2": -0.72}}, {"state": "the surface without its Hf atom and 4 F", "formula": "Hf₂₅O₂₆F₄₈", "other_starts_relaxed_by_dft_lie_higher_by_eV": [0.02, 0.18, 0.25, 0.31], "bonded_neighbours_Å": {"O84": "Hf52 2.00, Hf49 2.10, Hf50 2.25", "F23": "Hf49 1.91", "Hf52": "F45 1.90, F11 2.25, O84 2.00, O91 2.01, O81 2.18, O86 2.30", "F26": "Hf61 1.88", "Hf49": "F23 1.91, F5 2.12, O99 2.01, O85 2.07, O84 2.10, O98 2.19", "Hf61": "F26 1.88, F47 2.04, F34 2.06, F6 2.07, F33 2.09, F9 2.13, F17 2.20", "F44": "Hf70 1.89", "Hf54": "O81 2.01, O96 2.01, O99 2.02, O94 2.08, F24 2.04, F36 2.16"}, "gap_eV": {"r²SCAN+rVV10": 5.14, "HSE06-D3(BJ)": 6.32}, "dipole_e_Å": -0.27, "positions_Å": "F23 4.69 -2.60 16.43; F26 7.35 1.70 15.04; F44 -0.54 -2.48 16.90; Hf49 3.75 -2.59 14.77; Hf52 7.45 -3.10 13.52; Hf54 4.78 -5.40 12.50; Hf61 6.44 1.83 13.40; O84 5.61 -2.37 13.82"}, {"state": "HfF₂(hfac)₂", "formula": "HfC₁₀H₂O₄F₁₄", "bonded_neighbours_Å": {"Hf1": "F3 1.89, F2 1.89, O30 2.09, O16 2.09, O4 2.20, O18 2.20"}, "bader_charges_e": {"Hf1": 2.81, "F2": -0.7, "F3": -0.7, "O4": -1.22, "O16": -1.22, "O18": -1.22, "O30": -1.22}, "homo_lumo_gap_eV": {"r²SCAN+rVV10": 3.33, "HSE06-D3(BJ)": 4.17}, "positions_Å": "Hf1 8.13 10.56 8.05; F2 8.10 10.43 6.16; F3 6.39 10.01 8.55; O4 8.73 10.68 10.16; C5 9.61 10.05 10.81; C6 9.94 10.67 12.17; F7 10.44 11.90 11.98; F8 8.83 10.79 12.91; F9 10.83 9.96 12.86; C10 10.28 8.89 10.39; C11 9.98 8.32 9.17; C12 10.65 7.00 8.76; F13 9.71 6.07 8.55; F14 11.48 6.54 9.71; F15 11.34 7.17 7.64; O16 9.18 8.77 8.29; H17 10.99 8.43 11.05; O18 10.14 11.45 7.98; C19 10.55 12.58 8.35; C20 12.08 12.68 8.44; F21 12.52 11.81 9.37; F22 12.64 12.35 7.28; F23 12.50 13.90 8.79; C24 9.77 13.69 8.67; C25 8.39 13.62 8.58; C26 7.54 14.87 8.84; F27 6.72 14.65 9.87; F28 6.80 15.15 7.77; F29 8.29 15.94 9.13; O30 7.70 12.60 8.29; H31 10.24 14.62 8.95"}, {"state": "HfF₄", "formula": "HfF₄", "bonded_neighbours_Å": {"Hf1": "F5 1.89, F2 1.89, F4 1.89, F3 1.89"}, "bader_charges_e": {"Hf1": 2.78, "F5": -0.69}}]}, "run_times": ["r²SCAN+rVV10 relaxation in our DFT code, with the learned potential PET-MAD choosing the steps, 24 runs (99 to 130 atoms): 48 to 546 s each on 16 vCPUs (AMD EPYC, AMD EPYC 9755, Intel Xeon, Intel Xeon 6975P-C).", "r²SCAN+rVV10 single point in our DFT code, with a search for lower electronic states, 24 runs (99 to 130 atoms): 113 to 662 s each on 16 vCPUs (AMD EPYC, AMD EPYC 9755, Intel Xeon).", "search for low forms with the learned potential PET-MAD and D3(BJ), 7 runs (99 to 130 atoms): 1,217 to 4,129 s each on 16 vCPUs (AMD EPYC, Intel Xeon).", "search for low forms with the learned potential PET-MAD and D3(BJ) (104 atoms): 1,740 s on 32 vCPUs (AMD EPYC).", "rev-vdW-DF2 single point in our DFT code, with a search for lower electronic states, 5 runs (99 to 130 atoms): 53 to 206 s each on 16 vCPUs (AMD EPYC, AMD EPYC 9755).", "RPBE single point in our DFT code, with a search for lower electronic states, 5 runs (99 to 130 atoms): 50 to 158 s each on 16 vCPUs (AMD EPYC, AMD EPYC 9755, Intel Xeon).", "HSE06-D3(BJ) single point in our DFT code, with a search for lower electronic states, 3 runs (104 to 130 atoms): 24 to 29 s each on one H100.", "ωB97M-V single point in our DFT code, with a search for lower electronic states, 3 runs (104 to 130 atoms): 55 to 87 s each on one H100.", "search for a molecule's low forms with the learned potential OrbMol-v2, 4 runs (2 to 31 atoms): 16 to 145 s each on 8 vCPUs (AMD EPYC, Intel Xeon).", "r²SCAN+rVV10 relaxation of a molecule in our DFT code, with the learned potential OrbMol-v2 choosing the steps, 4 runs (2 to 31 atoms): 12 to 43 s each on 16 vCPUs (AMD EPYC).", "r²SCAN+rVV10 single point of a molecule in our DFT code, with a search for lower electronic states, 2 runs (15 to 31 atoms): 29 to 65 s each on 16 vCPUs (AMD EPYC).", "rev-vdW-DF2 single point of a molecule in our DFT code, with a search for lower electronic states, 2 runs (15 to 31 atoms): 20 to 54 s each on 16 vCPUs (AMD EPYC).", "RPBE single point of a molecule in our DFT code, with a search for lower electronic states, 2 runs (15 to 31 atoms): 13 to 28 s each on 16 vCPUs (AMD EPYC).", "HSE06-D3(BJ) single point of a molecule in our DFT code, with a search for lower electronic states, 3 runs (5 to 31 atoms): 11 to 19 s each on one H200.", "ωB97M-V single point of a molecule in our DFT code, with a search for lower electronic states, 2 runs (15 to 31 atoms): 22 to 55 s each on one H200.", "r²SCAN+rVV10 single point of a molecule in our DFT code, with a search for lower electronic states, 2 runs (2 to 5 atoms): 32 to 57 s each on 8 vCPUs (AMD EPYC).", "rev-vdW-DF2 single point of a molecule in our DFT code, with a search for lower electronic states, 2 runs (2 to 5 atoms): 18 to 22 s each on 8 vCPUs (AMD EPYC).", "RPBE single point of a molecule in our DFT code, with a search for lower electronic states, 2 runs (2 to 5 atoms): 9 to 11 s each on 8 vCPUs (AMD EPYC).", "HSE06-D3(BJ) single point of a molecule in our DFT code, with a search for lower electronic states (2 atoms): 19 s on 8 vCPUs (AMD EPYC).", "ωB97M-V single point of a molecule in our DFT code, with a search for lower electronic states (2 atoms): 66 s on 8 vCPUs (AMD EPYC).", "HSE06-D3(BJ) single point in our DFT code, with a search for lower electronic states, 2 runs (99 atoms): 599 to 848 s each on 16 vCPUs (AMD EPYC, Intel Xeon).", "ωB97M-V single point in our DFT code, with a search for lower electronic states, 2 runs (99 atoms): 1,665 to 1,842 s each on 16 vCPUs (AMD EPYC).", "ωB97M-V single point of a molecule in our DFT code, with a search for lower electronic states (5 atoms): 17 s on one H100."]}